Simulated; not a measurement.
{"formula": "TbAsS", "space_group": "Pnma", "property": "band gap", "method": {"name": "HSE06, without phonons or spin–orbit coupling", "program": "our DFT code", "known_error": "In our tests HSE06 closed several narrow gaps, of up to 0.3 eV, and an optical one of 0.75 eV. A zero can also be false where the real crystal has a lower symmetry."}, "notes": ["The calculation keeps the crystal's symmetry, so it could miss a gap that needs orbitals or charges to order, or atoms to pair.", "The remaining notes are on the crystal's structure and ground state.", "Tb is calculated as trivalent, with its 4f electrons held in the core, so their moment and levels are left out. Its PAW file is pslibrary's, regenerated with an added f projector that was set by agreement with VASP."], "caution": "The crystal's structure or ground state is in some doubt; see the notes after the results.", "structure": {"cell": {"a": 17.026, "b": 3.822, "c": 3.862}, "sites": [["Tb", "4c", 0.1456, 0.25, 0.2336], ["As", "4c", 0.0015, 0.25, 0.7145], ["S", "4c", 0.313, 0.25, 0.2363]], "relaxed_in": "r²SCAN", "starting_structure": "a calculated one from the Open Quantum Materials Database"}, "values": {"band_gap_eV": 0.0}, "ground_state": {"method": "r²SCAN", "program": "our DFT code", "energy_above_hull_meV_per_atom": 0, "band_gap_eV": 0.0, "magnetic_order_without_4f_moments": "none"}, "notes_on_the_results": {"notes": ["The bands touch, cross or nearly do, so any gap is under 0.05 eV.", "The band edges aren't followed once the gap has closed, so how far the bands overlap or have crossed is unknown.", "The remaining notes are on the crystal's structure and ground state.", "Only estimates put some other structures of this formula higher, so one may still be lower. They rest on stored DFT results in VASP's r²SCAN, shifted by a fit to the scale of our DFT code's r²SCAN. Only the shift depends on structures that a learned potential relaxed.", "The ground state's bands, in r²SCAN, touch or overlap only slightly, and that functional can close a real gap."]}, "run_times": {"this_property": ["Our DFT code, HSE06 single point with band energies (12 atoms, 96 k-points, bands at 9 k-points): 6.3 min on 16 vCPUs (AMD EPYC)."]}}